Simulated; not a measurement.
{"formula": "NaYTe2", "space_group": "R-3m", "property": "relaxed structure and formation energy", "method": {"name": "r²SCAN+rVV10", "program": "dft"}, "notes": ["A learned potential took the relaxation's first steps, and DFT finished it. No distortion of lower symmetry was looked for, except any that an order of spins or orbitals brings, so the crystal may be unstable against one.", "The values with spin–orbit coupling rest on a further run, with no atom moved. All the others leave it out.", "The hull is built from a list of measured and predicted phases of these elements, in the same method. Most of those were relaxed by a learned potential and then loosely by DFT, which in a few left the potential's cell as it was.", "In our tests the cohesive energies of 22 transition metals missed by 0.4 eV per atom on average, and a compound carries its elements' errors in proportion.", "The formation energy is relative to bcc Na, hcp Y (ferromagnetic in r²SCAN+rVV10, unlike the real metal; the moments lower that metal by about 40 meV per Y atom) and trigonal Te.", "The gap in r²SCAN+rVV10 is typically 20 to 30% too narrow, by our tests.", "With spin–orbit coupling a gap in r²SCAN+rVV10 is usually too narrow, so it needn't be nearer the real one than the gap without."], "caution": "Some of these results are doubtful; see the notes after them.", "structure": {"cell": {"a": 4.402, "c": 22.268}, "sites": [["Na", "3a", 0, 0, 0], ["Y", "3b", 0, 0, 0.5], ["Te", "6c", 0, 0, 0.2452]], "relaxed_in": "r²SCAN+rVV10", "before_relaxation": {"source": "a calculated one, made by putting other elements into a structure from the Materials Project or the Crystallography Open Database and relaxing it with the learned potential PET-OMat", "space_group": "R-3m", "cell": {"a": 4.43, "c": 22.682}, "sites": [["Na", "3a", 0, 0, 0], ["Y", "3b", 0, 0, 0.5], ["Te", "6c", 0, 0, 0.2439]]}}, "values": {"formation_energy_eV_per_atom": -1.577, "energy_above_hull_meV_per_atom": 0, "cohesive_energy_eV_per_atom": 4.2, "band_gap_eV": 1.49, "gap_is_direct": false, "least_direct_gap_eV": 2.49, "density_g_per_cm3": 4.89, "volume_Å3_per_atom": 31.14, "magnetic_order": "none", "formation_energy_with_spin_orbit_eV_per_atom": -1.569, "band_gap_with_spin_orbit_eV": 1.2, "least_direct_gap_with_spin_orbit_eV": 2.2, "dimensions_of_bonding": 3, "is_polar": false, "nearest_neighbours_Å": {"Y–Te": 3.09, "Na–Te": 3.21}, "neighbours": {"Na": "6 Te at 3.21 Å [NaTe₆ octahedron, angles 87 to 93°]", "Y": "6 Te at 3.09 Å [YTe₆ octahedron]", "Te": "3 Y at 3.09 Å and 3 Na at 3.21 Å"}, "lowest_mixture_of_other_formulas": [{"formula": "Y2Te3", "space_group": "Fddd", "share_of_atoms": 0.625, "formation_energy_eV_per_atom": -1.685, "structure_is_from": "the Materials Project"}, {"formula": "Na2Te", "space_group": "Fm-3m", "share_of_atoms": 0.375, "formation_energy_eV_per_atom": -1.104, "structure_is_from": "the Materials Project"}], "energy_above_that_mixture_meV_per_atom": -110}, "notes_on_the_results": {"notes": ["Through its 6 Te, Na shares edges with 6 Na and 6 Y, and corners with 6 Y. Through its 6 Te, Y shares edges with 6 Na and 6 Y, and corners with 6 Na.", "Another structure of this formula, one built by analogy with a form of NaPrTe₂, in space group Fd-3m, lies 3 meV per atom above the crystal, which counts as a tie, and has nearly the same volume.", "The relaxed crystal is itself among the listed phases, one built by analogy with a form of NaSmTe₂.", "No moments survive from a start with parallel spins.", "The band gap is indirect, from Γ to the zone-boundary point k = (0, 0.5, 1). The least direct gap lies at Γ. Here k is in the reciprocal axes of the conventional cell."], "on_the_method": {"known_error": "On compounds with a large volume per atom in our tests, it missed measured formation enthalpies by 0.06 eV per atom and volumes by 1.7% on average. Its competing phases and elements may have used any of our builds. Put on one zero, their energies agreed within 0.13 meV per atom in nine of ten, but about one magnetic run in fifty ended in another state."}}, "run_times": {"relaxation_and_ground_state": ["The learned potential PET-MAD, first guess at the structure, which DFT may not use (4 atoms): 13 s on 4 vCPUs (Intel Xeon).", "r²SCAN+rVV10 single point, 3 runs (4 atoms): from 6 s (49 k-points) to 13 s (338 k-points) on 4 vCPUs, summing to 26 s.", "r²SCAN+rVV10 relaxation (4 atoms, 75 k-points, 5 steps): 13 s on 4 vCPUs (AMD EPYC).", "r²SCAN+rVV10 single point with band energies, 2 runs (4 atoms, 75 k-points): 6 s (bands at 9 k-points) and 11 s (bands at 69 k-points) on 4 vCPUs.", "r²SCAN+rVV10+SOC single point with band energies (4 atoms, 49 k-points, bands at 10 k-points): 9 s on 4 vCPUs (Intel Xeon).", "r²SCAN+rVV10+SOC single point with band energies (4 atoms, 49 k-points, with a search for the band edges over many further k-points): 3 s on 16 vCPUs (AMD EPYC).", "Together these used 6.0 vCPU-minutes."]}}